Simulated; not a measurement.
{"formula": "HfZrFe2", "space_group": "P4/mmm", "property": "optical response and colour of a metal", "method": {"name": "r²SCAN", "program": "dft", "known_error": "In our tests on 21 metals, its reflectance near 633 nm missed the measured one by 4 percentage points in the median, but by 19 to 28 in copper, TiN and AuAl₂, and in an earlier test by 38 in VN."}, "notes": ["The spectrum is that of independent particles, without local fields or spin–orbit coupling. The free electrons' damping isn't calculated, but taken as 0.1 eV. The transitions between bands are smeared by 0.1 eV, and their lifetimes, which would smooth peaks and dips, are left out.", "A reflectance is a flat surface's at normal incidence, and the colour is that of its mirror reflection in daylight. They and ε are means over polarisations. The film is free-standing and has that mean ε, and the sunlight is AM1.5G. The sphere is far smaller than the wavelength, and a value for a range is a mean over photon energy. The dip is the lowest clear local minimum from 390 to 750 nm, and its place is only rough.", "These are the figures of the magnetic order that is given, and can change much with that order. The plasma energy and colour can be far off if the moments are false.", "The lowest plasmon is taken as the first energy at which ε₁ rises through zero with an ε₂ under 2, or under 5 if that zero is sharp. The strongest peak of energy loss can lie far higher. Over 8 eV ε₁ often grazes zero, so the plasmon can be many eV wide, and another zero could have counted. Its energy hasn't been tested against measurement.", "The remaining notes are on the crystal's structure and ground state.", "r²SCAN puts the magnetic metals Cr, Fe and Co too low in energy beside many of their compounds, so one that has been made can seem unstable, most of all where that element is among its competing phases.", "r²SCAN can give a metal moments that are too large, or that the real one lacks, and can choose the wrong order."], "structure": {"cell": {"a": 4.49, "c": 3.128}, "sites": [["Hf", "1a", 0, 0, 0], ["Zr", "1c", 0.5, 0.5, 0], ["Fe", "2e", 0, 0.5, 0.5]], "relaxed_in": "r²SCAN", "starting_structure": "a calculated one from the Alexandria database"}, "values": {"unscreened_plasma_energy_of_free_electrons_eV": 3.88, "least_unscreened_plasma_energy_over_polarisations_eV": 3.32, "polarisation_of_plasmon_and_onset": "across c", "lowest_plasmon_eV": 11.9, "interband_onset_eV": null, "reflectance_percent": {"450 nm": 50, "550 nm": 51, "633 nm": 54, "650 nm": 54}, "permittivity_at_633_nm": {"ε1": 4.0, "ε2": 23}, "dip_in_reflectance": {"wavelength_nm": 450, "reflectance_percent": 50}, "interband_ε2": {"0.5 eV": 34, "0.75 eV": 39, "1 eV": 40, "1.25 eV": 33, "1.5 eV": 26, "2 eV": 22, "3 eV": 22, "5 eV": 12}, "colour_CIELAB": {"L*": 77, "a*": 1, "b*": 1, "C*": 2}, "sunlight_absorbed_by_an_opaque_piece_percent": 44, "daylight_through_a_10_nm_film_percent": 21, "width_of_hyperbolic_range_eV": 0.0, "absorption_of_a_small_sphere_in_water_um2_per_um3": {"400 to 700 nm": 11, "700 to 1350 nm": 4.4}, "mean_interband_ε2_from_800_to_2500_nm": 36}, "ground_state": {"method": "r²SCAN", "program": "dft", "energy_above_hull_meV_per_atom": 117, "magnetic_order": "antiferromagnetic"}, "notes_on_the_results": {"notes": ["The free electrons' plasma energy is 3.88 eV (4.1 across c and 3.3 along c). The plasmon is given for light polarised across c, where the crystal conducts best. That polarisation's ε₁ first rises through zero at 0.65 eV, but with an ε₂ of 45 that is too damped to count as a plasmon. The lowest zero that is sharp, or has little loss, is the plasmon at 11.90 eV.", "Up to 8 eV, the mean ε₂ of the transitions between bands has a local peak of 40 at 0.9 eV. For light polarised across c, the ε₂ of the transitions between bands is already over 1 at 0.3 eV, the lowest energy that is looked at, so no onset is given. A clear window, in which it stays under 1 just above the plasmon, is looked for only where the plasmon lies under 5 eV.", "At 633 nm, depending on the polarisation, it reflects 55% across c and 52% along c, a contrast of 3 points.", "The absorption of a small sphere of it in water has no strong, clear peak between 0.5 and 5 eV, but rises to 45 μm² per μm³ by 5 eV. The sphere's plasmon needs ε₁ near −3.5 and a small ε₂.", "From 3.02 eV to 3.39 eV, ε₁ is negative for one polarisation and positive for another, and that is the widest of several such stretches. But to count as hyperbolic it has to be larger in size than ε₂ in both, and no such range is 0.05 eV wide. Within that stretch it comes nearest at 3.12 eV, where ε is 3.4 + 22i across c and −1.5 + 22i along c."]}, "run_times": {"this_property": ["r²SCAN single point with independent-particle optics (8 atoms, 720 k-points, 180-point k-mesh for the optics, 151 bands, k·p interpolation between the k-points, spin-polarised): 3.1 min on 4 vCPUs (Intel Xeon)."]}}